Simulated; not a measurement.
{"property": "migration barrier of a dopant or an impurity", "host": "MoS2", "host_structure": "bulk 2H", "guest": "Si", "defect": "interstitial Si", "charge": 0, "unpaired_electrons": 0, "choice_of_charge": "A rough first look in r²SCAN tried the charges +4, +2 and 0, and set aside +4, for which it had no lowest form that held its carriers. This one was taken as the lowest of the rest over part of the gap. It needn't be the stable one at a given Fermi level.", "definition": "The highest point of the lowest path that was found on which the guest can travel without end in at least one direction, counted from the defect's lowest form (a form is a relaxed local minimum), at a fixed charge and spin. As for diffusion in equilibrium, the path needn't pass through that form, though a guest that starts there has to get out of it first. The guest may take a host atom's site while that atom stays beside it (within 3.3 Å for the lowest form, unless the path has a lower one, and about 4.7 Å on the way, or 0.3 Å more in the larger cell). It leaves out the energy to form the defect, and any trapping at others.", "method": "Plane-wave PAW DFT in our DFT code, on the host's measured lattice (Physical Review B 65, 092105, 2002), with the supercell fixed and all atoms free, but for one far atom in each layer, whose two coordinates along the layer were fixed to keep the layers in register. Forms were relaxed from many starts and joined by climbing-image elastic bands, in r²SCAN at 420 eV, in 72 sites with one mean-value k-point. The search then went on from its low forms and hops in 192 sites with one mean-value k-point. In all it took 213 relaxations and 178 bands in r²SCAN. r²SCAN's barrier is from single points on the deciding structures, at 520 eV with 2×2×2 k-points. HSE06's adds to each of those the change from r²SCAN to HSE06 in the 72-site cell, where both relaxed the forms and the bands. HSE06 had no search of its own. The barrier has no spin polarisation. Single points at 420 eV, with the searches' k-points, then tested the lowest form and the highest saddle against r²SCAN's triplet and, if that lay under 2.5 eV above, against a start with opposite spins. Warnings about magnetism can come from those. There is no zero-point, thermal, spin–orbit or added dispersion term.", "known_errors": "Against measured barriers of interstitials, r²SCAN missed 13 in covalent semiconductors, mostly silicon, by 0.11 eV on average (at worst 0.75 too low); 5 of H, Li and He in TiO₂, SnO₂ and In₂O₃ by 0.42 eV on average (at worst 1.15 too low); and 10 loosely measured ones, most in nitrides, by 0.43 eV on average (at worst 1.15 too low). HSE06 did about as well. None was of a halogen or in HfO₂, ZrO₂ or Al₂O₃, and a measured barrier can include trapping or be along a harder direction. The search can miss a lower form or path. A second one, with other random starts and twice the effort, moved 3 of 97 barriers by over 0.1 eV. VASP, on the same structures, came within 0.02 eV of 18 r²SCAN barriers of closed-shell defects in hosts with a gap, on average, and 0.11 at worst.", "migration_barrier_eV": {"r2SCAN": 0.81, "HSE06": 0.61}, "r2SCAN_barrier_is_for_travel": "within the (0 0 1) plane", "directions": {"about": "These are r²SCAN's as relaxed, and those by extent count from form A. Directions and planes are in the conventional cell, and stand for their equivalents, which together may span more dimensions than one path does. All but the lowest had a lighter search, and so are upper bounds.", "r2SCAN_barriers_by_extent_of_travel_eV": {"within the (0 0 1) plane": 0.8, "in all three dimensions": 2.47}}, "path": {"about": "Structures and energies here are r²SCAN's as relaxed, before the final single points, and energies count from form A. A letter stands for all of a form's copies by symmetry, and a hop may be taken either way. Up to five of the lowest forms are listed, with those on the path. Other atoms than those named may lie well off their sites.", "forms": {"A": {"r2SCAN_energy_eV": 0.0, "is": "Si between the sites. Nearest to the guest are 6 S at 2.36 to 2.37 Å."}, "B": {"r2SCAN_energy_eV": 0.59, "is": "Si between the sites. Nearest to the guest are 3 S at 2.08 to 2.45 Å."}, "C": {"r2SCAN_energy_eV": 0.77, "is": "Si 0.8 Å from a site of S, with a displaced S atom 2.0 Å from it. Nearest to the guest are 1 S at 1.96 Å and 2 Mo at 2.34 Å."}, "D": {"r2SCAN_energy_eV": 1.06, "is": "Si between the sites. Nearest to the guest are 2 S at 2.07 Å, 1 Mo at 2.26 Å and 1 S at 2.32 Å."}, "E": {"r2SCAN_energy_eV": 1.2, "is": "Si 0.9 Å from a site of Mo, with a displaced Mo atom 2.4 Å from it. Nearest to the guest are 3 S at 2.13 to 2.15 Å and 1 Mo at 2.35 Å."}}, "hops": [{"hop": 1, "between": ["A", "B"], "largest_moves": "Si by 0.9 Å and S by 0.9 Å", "r2SCAN_energies_along_it_eV": [0.0, 0.11, 0.58, 0.64, 0.58]}, {"hop": 2, "between": ["B", "B"], "largest_moves": "Si by 2.0 Å", "r2SCAN_energies_along_it_eV": [0.54, 0.66, 0.78, 0.8, 0.78, 0.61, 0.57], "is_the_highest": true}], "a_sequence_of_hops_that_repeats": [1, 2, 1], "at_the_highest_saddle": "Nearest to the guest are 3 S at 2.09 to 2.28 Å and 1 Mo at 2.48 Å."}, "other_spins_with_energies_over_this_lowest_form": [{"unpaired_electrons": 2, "lowest_form_eV": {"r2SCAN": 0.06}, "top_of_its_path_eV": {"r2SCAN": 1.1}}], "r2SCAN_as_relaxed_by_sites_in_the_supercell_eV": {"72": 0.83, "192": 0.8, "72, for the larger cell's form and saddle": 0.83}, "structures": {"about": "The cells are the host's measured ones. The atoms are those within 4.5 Å of the guest, in Å from it, as r²SCAN relaxed them. The saddle needn't lie beside the lowest form.", "space_group": "P6_3/mmc (194)", "conventional_cell_ang": [[3.169, 0.0, 0.0], [-1.585, 2.744, 0.0], [0.0, 0.0, 12.324]], "supercell_ang": [[12.676, 0.0, 0.0], [-6.338, 10.978, 0.0], [0.0, 0.0, 24.648]], "lowest_form": ["Si 0.00 0.00 0.00", "S 0.00 1.79 1.54", "S 1.55 -0.90 1.54", "S -1.55 0.89 -1.54", "S 0.00 -1.79 -1.54", "S 1.55 0.89 -1.55", "S -1.55 -0.90 1.55", "Mo -1.59 0.92 3.12", "Mo 1.59 0.91 3.13", "Mo 0.00 1.83 -3.13", "Mo 0.00 -1.84 3.12", "Mo 1.59 -0.92 -3.13", "Mo -1.59 -0.92 -3.13", "S 0.00 3.66 -1.57", "S -3.18 1.83 1.57", "S 3.18 1.83 1.57", "S 3.18 -1.84 -1.57", "S 0.00 -3.67 1.57", "S -3.18 -1.84 -1.57"], "highest_saddle": ["Si 0.00 0.00 0.00", "S -0.09 -2.07 0.26", "S 1.54 1.49 0.72", "S -1.62 1.45 0.69", "Mo -0.04 0.66 2.39", "S -0.09 0.58 -2.56", "S 3.10 -1.31 0.66", "Mo 1.51 -2.29 2.16", "S -3.24 -1.33 0.66", "Mo -1.66 -2.30 2.18", "S 1.51 -2.18 -2.48", "S -1.67 -2.18 -2.49", "Mo 3.11 0.51 2.25", "S -0.07 -1.32 3.68", "Mo -3.22 0.50 2.23", "S 3.08 0.56 -2.47", "S -3.24 0.56 -2.48", "Mo -0.08 -1.27 -4.05", "S -0.06 4.20 0.75", "Mo 1.51 3.31 2.35", "Mo -1.63 3.29 2.32", "S 1.51 3.29 -2.47", "S -1.66 3.29 -2.48", "S 1.60 1.46 3.89", "S -1.71 1.45 3.87"]}, "warnings_in_any_run_including_those_set_aside": {"cutoff_below_recommended": "The cutoff of 420 eV is below the recommended 500 eV.", "changed_orbitals": "An atom's p, d or f electrons moved to other orbitals or atoms between two SCF runs.", "barrier_in_doubt": "The path is highest at an end point, so it has no barrier, to the accuracy of force_tolerance.", "neb_end_point": "The first end point has a residual force of 0.117 eV/Å, so the barrier from this end point is underestimated.", "neb_electronic_states": "The barrier may be based on energies from two different electronic states.", "lost_moment": "An atom or the cell lost its initial magnetic moment.", "changed_spin": "The magnetic moment of an atom or the cell changed by 0.1 Bohr magnetons between two SCF runs.", "gap_may_close": "The band gap may be spurious or overestimated because this calculation uses exact exchange with too few k-points.", "changed_order": "The magnetic order differs from the initial order or from that of an earlier SCF run."}, "run_times": ["a first look at one charge, with several r²SCAN relaxations side by side, in our DFT code (73 atoms): 245 s on 16 vCPUs (AMD EPYC).", "a stretch of the search, which is many r²SCAN relaxations and elastic bands, in our DFT code, 8 runs (73 to 193 atoms): 868 to 6,834 s each on 16 vCPUs (AMD EPYC).", "r²SCAN single point, in our DFT code, 6 runs (73 atoms): 11 to 21 s each on 16 vCPUs (AMD EPYC).", "r²SCAN single point, at the higher cutoff and on the finer mesh, in our DFT code, 8 runs (193 atoms): 251 to 632 s each on 16 vCPUs (AMD EPYC).", "relaxations in r²SCAN and then in HSE06, in our DFT code, 2 runs (73 atoms): 94 to 464 s each on 16 vCPUs (AMD EPYC).", "elastic bands in r²SCAN and then in HSE06, with their ends' relaxations, in our DFT code, 6 runs (73 atoms): 579 to 3,210 s each on 16 vCPUs (AMD EPYC).", "HSE06 single point, in our DFT code, 2 runs (73 atoms): 63 to 155 s each on 16 vCPUs (AMD EPYC).", "r²SCAN single points that test a closed shell against spin-polarised states, in our DFT code (193 atoms): 801 s on 16 vCPUs (AMD EPYC).", "r²SCAN and HSE06 single points that test a closed shell against spin-polarised states, in our DFT code, 2 runs (73 atoms): 425 to 626 s each on 16 vCPUs (AMD EPYC).", "a stretch of the search, which is many r²SCAN relaxations and elastic bands, in our DFT code, 2 runs (193 atoms): 3,781 to 6,620 s each on 32 vCPUs (AMD EPYC).", "elastic bands in r²SCAN and then in HSE06, with their ends' relaxations, in our DFT code (73 atoms): 2,144 s on 32 vCPUs (AMD EPYC)."]}